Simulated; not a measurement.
{"formula": "Bi2Ta3S6", "space_group": "P6_3/mcm", "property": "orbital make-up of the electronic states", "method": {"name": "r²SCAN, with Löwdin's projections of the states", "program": "our DFT code", "known_error": "In our tests on 61 crystals, our DFT code and VASP agreed within 0.05 eV on a centre and 1 point on a share nine times in ten, but another choice of orbitals often changes a share by 10 to 60% of itself, and typically moves a centre by 0.1 eV, or by 0.3 for an early metal's d and 0.7 for a metal's p."}, "notes": ["Our DFT code projects the states on free atoms' orbitals, made orthogonal by Löwdin's method, and our own script averages over energy, so counts and shares are approximate.", "A shell's centre is the mean energy of the middle 80% of its filled states, over all its element's atoms, and its marks are the means around their 10% and 90% points. Its count includes its share of the bonds, so a formally empty shell has one too.", "Energies are from the Fermi level, and states are counted down to −17 eV. A shell may have gaps between its marks, so its centre is a mean and needn't be a level. Weight in a distant band can pull a mark far out, and the centre too.", "Densities of states are of both spins, and are converged to about 5%, except beside narrow peaks and in dips. Those at the Fermi level are averaged over about 0.1 eV, so beside a steep edge they take in its tail.", "The rest of the states lies in shells that aren't named, such as most elements' outer s, or in no orbital, as between the atoms. Most metals' empty p shells aren't projected on, so their neighbours' counts and shares take in part of that weight.", "These states are calculated without spin–orbit coupling, which would split Bi 6p and Ta 5d."], "values": {"filled_shells": {"Bi 6s": {"electrons_per_atom": 1.9, "centre_eV": -10.91, "lower_mark_eV": -12.7, "upper_mark_eV": -6.7}, "Bi 6p": {"electrons_per_atom": 2.8, "centre_eV": -2.79, "lower_mark_eV": null, "upper_mark_eV": -0.8}, "Ta 5d": {"electrons_per_atom": 4.0, "centre_eV": null, "lower_mark_eV": null, "upper_mark_eV": -0.3}, "S 3p": {"electrons_per_atom": 4.5, "centre_eV": -3.89, "lower_mark_eV": -6.1, "upper_mark_eV": -2.0}}, "states_at_the_fermi_level_per_eV_per_atom": 0.3, "mean_states_per_eV_per_atom_in_ranges_from_the_fermi_level": {"−1.5 to 0 eV": 0.38, "−0.3 to 0 eV": 0.49, "0 to 0.3 eV": 0.22, "0 to 1.5 eV": 0.23}, "shares_at_the_fermi_level_percent": {"Ta 5d": 71, "S 3p": 17, "Bi 6p": 7, "the rest": 5}, "states_at_the_fermi_level_per_eV_per_atom_of_its_element": {"Bi 6s": 0.007, "Bi 6p": 0.11, "Ta 5d": 0.78, "S 3p": 0.096}}, "structure": {"cell": {"a": 5.749, "c": 17.434}, "sites": [["Bi", "4d", "1/3", "2/3", 0], ["Ta", "6g", 0.3264, 0, 0.25], ["S", "4e", 0, 0, 0.1587], ["S", "8h", "1/3", "2/3", 0.1622]], "relaxed_in": "r²SCAN", "starting_structure": "a calculated one from the Materials Project"}, "ground_state": {"method": "r²SCAN", "program": "our DFT code", "energy_above_hull_meV_per_atom": 0, "magnetic_order": "none"}, "notes_on_the_results": {"notes": ["Part of Ta 5d lies far down, among the s bands, which pull its lower mark down to −9.8 eV, and can pull its centre too, which comes out at −3.24 eV, so neither is given as a value.", "Part of Bi 6p lies far down, among the s bands, which pull its lower mark down to −7.9 eV, so that isn't given as a value.", "Within 1.5 eV of the Fermi level the density of states, per eV and atom and averaged over about 0.1 eV, is highest (0.73) at −0.30 eV. It stays above half of that from −0.72 to −0.08 eV. Within 1.5 eV of the Fermi level it is lowest (0.076) at +0.55 eV."]}, "run_times": {"this_property": ["Our DFT code, r²SCAN single point with density of states (22 atoms, 147 k-points, 676-point k-mesh for the density of states): 32 s on 16 vCPUs (AMD EPYC)."]}}